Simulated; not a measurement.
{"formula": "Ta", "space_group": "P-42_1m", "property": "phonon spectrum", "method": {"name": "harmonic phonons by finite displacements in r²SCAN", "program": "The DFT code for the forces and phonopy 4.13 for the interpolation, with our own scripts for the force constants and sums", "known_error": "In our tests on crystals that r²SCAN makes metals without moments, the entropy at 298 K was typically 2% from the measured one and at worst 13% too low (13 crystals), the highest optical frequency at Γ, without any longitudinal shift, typically 4% and at worst 14% (14), and the zone's boundary wasn't tested."}, "notes": ["The force constants are from frozen waves at 6 distinct wavevectors, on a superlattice that is at least 10 Å across.", "The k-mesh stands for a supercell 42 Å across, and not the 48 or more that we aim at in a metal, to keep within our limits on one calculation's memory and time.", "The electrons are smeared by 0.15 eV, which weakens any anomaly that comes from the Fermi surface.", "The sums over the modes are given whether or not the crystal survives to each temperature, and leave out anharmonicity, thermal expansion and the electrons' part.", "The k-points can move a metal's low modes far: in our tests a denser mesh raised one by half in one metal, and made a large imaginary one real in another.", "An instability that the Fermi surface causes between the calculated wavevectors could be missed, as could a weak one to a uniform strain.", "The Debye temperature is that of a Debye spectrum with the same mean frequency, and can lie far from the usual one, which rests on the sound waves.", "The dispersion's lines are in the reciprocal axes of the conventional cell, and run from Γ up to the wave that doubles the primitive cell. A point with * is interpolated, which is least sure for the lowest branches, and can make a real mode imaginary.", "The values leave out spin–orbit coupling."], "structure": {"cell": {"a": 10.212, "c": 5.303}, "sites": [["Ta", "2c", 0, 0.5, 0.2526], ["Ta", "4e", 0.1051, 0.6051, 0.7532], ["Ta", "4e", 0.3187, 0.8187, 0.0003], ["Ta", "4e", 0.3188, 0.8188, 0.4987], ["Ta", "8f", 0.0345, 0.8717, 0.7524], ["Ta", "8f", 0.0674, 0.7607, 0.2523]], "relaxed_in": "r²SCAN", "starting_structure": "a measured one from the Crystallography Open Database"}, "values": {"has_imaginary_modes": false, "highest_frequency_cm-1": 234, "optical_frequencies_at_gamma_cm-1": [11, 53, 55, 59, 59, 60, 67, 67, 70, 76, 76, 77, 80, 80, 85, 90, 90, 90, 96, 96, 96, 96, 99, 99, 99, 103, 106, 110, 110, 111, 113, 116, 117, 117, 119, 121, 121, 122, 125, 125, 128, 128, 128, 128, 131, 134, 134, 134, 134, 141, 142, 144, 144, 144, 144, 149, 149, 152, 152, 153, 153, 155, 155, 155, 156, 157, 160, 161, 161, 161, 166, 168, 168, 169, 173, 185, 185, 191, 192, 194, 196, 210, 210, 231, 232, 234, 234], "frequencies_at_zone_boundary_cm-1": {"X": [23, 23, 35, 35, 43, 43, 65, 65, 67, 67, 70, 70, 72, 72, 74, 74, 80, 80, 91, 91, 93, 93, 96, 96, 96, 96, 99, 99, 102, 102, 110, 110, 114, 114, 118, 118, 118, 118, 119, 119, 122, 122, 126, 126, 127, 127, 130, 130, 132, 132, 137, 137, 139, 139, 142, 142, 148, 148, 150, 150, 150, 150, 152, 152, 156, 156, 157, 157, 160, 160, 161, 161, 161, 161, 169, 169, 180, 180, 182, 182, 191, 191, 193, 193, 210, 210, 231, 231, 234, 234], "M": [36, 36, 40, 40, 50, 50, 50, 50, 52, 52, 74, 74, 81, 81, 86, 86, 87, 87, 89, 89, 92, 92, 94, 94, 96, 96, 96, 96, 103, 103, 114, 114, 114, 114, 114, 114, 117, 117, 117, 117, 120, 120, 121, 121, 125, 125, 127, 127, 128, 128, 138, 138, 139, 139, 141, 141, 146, 146, 150, 150, 150, 150, 156, 156, 158, 158, 158, 158, 160, 160, 162, 162, 165, 165, 170, 170, 176, 176, 187, 187, 188, 188, 190, 190, 209, 209, 231, 231, 234, 234], "Z": [48, 48, 56, 56, 77, 77, 78, 79, 83, 83, 90, 90, 96, 96, 97, 97, 98, 100, 102, 102, 104, 104, 105, 105, 105, 105, 105, 106, 108, 108, 109, 109, 110, 111, 112, 112, 115, 115, 116, 116, 118, 118, 119, 119, 120, 120, 124, 124, 126, 127, 129, 129, 133, 134, 139, 140, 140, 140, 141, 141, 148, 149, 150, 150, 159, 159, 161, 161, 162, 164, 166, 166, 170, 170, 173, 173, 175, 175, 186, 186, 188, 188, 192, 192, 194, 194, 194, 194, 210, 210], "R": [55, 55, 67, 67, 71, 71, 75, 75, 83, 83, 88, 88, 92, 92, 93, 93, 99, 99, 99, 99, 102, 102, 105, 105, 108, 108, 108, 108, 109, 109, 112, 112, 112, 112, 114, 114, 115, 115, 117, 117, 118, 118, 120, 120, 122, 122, 123, 123, 127, 127, 128, 128, 133, 133, 138, 138, 139, 139, 140, 140, 151, 151, 152, 152, 159, 159, 160, 160, 162, 162, 164, 164, 168, 168, 173, 173, 181, 181, 186, 186, 188, 188, 189, 189, 194, 194, 195, 195, 209, 209], "A": [63, 63, 70, 70, 72, 72, 76, 76, 85, 85, 86, 86, 86, 86, 90, 90, 96, 96, 102, 102, 103, 103, 103, 103, 106, 106, 106, 106, 110, 110, 111, 111, 114, 114, 114, 114, 115, 115, 117, 117, 118, 118, 122, 122, 123, 123, 124, 124, 129, 129, 130, 130, 134, 134, 136, 136, 139, 139, 143, 143, 154, 154, 155, 155, 155, 155, 157, 157, 162, 162, 164, 164, 167, 167, 170, 170, 184, 184, 186, 186, 188, 188, 190, 190, 190, 190, 196, 196, 208, 208]}, "dispersion_cm-1": {"(ζ, 0, 0)": {"ζ = 0": [0, 0, 0, 11, 53, 55, 59, 59, 60, 67, 67, 70, 76, 76, 77, 80, 80, 85, 90, 90, 90, 96, 96, 96, 96, 99, 99, 99, 103, 106, 110, 110, 111, 113, 116, 117, 117, 119, 121, 121, 122, 125, 125, 128, 128, 128, 128, 131, 134, 134, 134, 134, 141, 142, 144, 144, 144, 144, 149, 149, 152, 152, 153, 153, 155, 155, 155, 156, 157, 160, 161, 161, 161, 166, 168, 168, 169, 173, 185, 185, 191, 192, 194, 196, 210, 210, 231, 232, 234, 234], "ζ = 1/4*": [14, 18, 18, 35, 49, 50, 50, 63, 63, 65, 69, 70, 74, 76, 78, 79, 82, 86, 89, 91, 92, 93, 94, 96, 97, 99, 99, 100, 100, 106, 109, 110, 112, 114, 117, 117, 117, 119, 119, 119, 121, 122, 125, 126, 126, 128, 129, 131, 131, 135, 136, 139, 139, 140, 142, 143, 146, 148, 150, 150, 151, 152, 152, 152, 153, 155, 156, 158, 159, 160, 161, 161, 161, 163, 168, 169, 174, 176, 184, 185, 191, 192, 193, 194, 210, 210, 231, 232, 234, 234], "ζ = 1/2": [23, 23, 35, 35, 43, 43, 65, 65, 67, 67, 70, 70, 72, 72, 74, 74, 80, 80, 91, 91, 93, 93, 96, 96, 96, 96, 99, 99, 102, 102, 110, 110, 114, 114, 118, 118, 118, 118, 119, 119, 122, 122, 126, 126, 127, 127, 130, 130, 132, 132, 137, 137, 139, 139, 142, 142, 148, 148, 150, 150, 150, 150, 152, 152, 156, 156, 157, 157, 160, 160, 161, 161, 161, 161, 169, 169, 180, 180, 182, 182, 191, 191, 193, 193, 210, 210, 231, 231, 234, 234]}, "(ζ, ζ, 0)": {"ζ = 0": [0, 0, 0, 11, 53, 55, 59, 59, 60, 67, 67, 70, 76, 76, 77, 80, 80, 85, 90, 90, 90, 96, 96, 96, 96, 99, 99, 99, 103, 106, 110, 110, 111, 113, 116, 117, 117, 119, 121, 121, 122, 125, 125, 128, 128, 128, 128, 131, 134, 134, 134, 134, 141, 142, 144, 144, 144, 144, 149, 149, 152, 152, 153, 153, 155, 155, 155, 156, 157, 160, 161, 161, 161, 166, 168, 168, 169, 173, 185, 185, 191, 192, 194, 196, 210, 210, 231, 232, 234, 234], "ζ = 1/4*": [20, 23, 26, 45, 49, 53, 53, 53, 55, 62, 70, 71, 73, 79, 80, 80, 83, 86, 89, 91, 92, 93, 95, 96, 98, 98, 99, 102, 102, 103, 108, 113, 113, 114, 116, 117, 117, 118, 119, 119, 120, 121, 122, 124, 126, 127, 128, 129, 131, 136, 136, 138, 138, 140, 140, 145, 146, 147, 148, 148, 151, 152, 154, 156, 156, 156, 158, 159, 159, 160, 160, 161, 161, 162, 168, 173, 173, 178, 181, 186, 191, 191, 192, 194, 209, 210, 231, 232, 234, 234], "ζ = 1/2": [36, 36, 40, 40, 50, 50, 50, 50, 52, 52, 74, 74, 81, 81, 86, 86, 87, 87, 89, 89, 92, 92, 94, 94, 96, 96, 96, 96, 103, 103, 114, 114, 114, 114, 114, 114, 117, 117, 117, 117, 120, 120, 121, 121, 125, 125, 127, 127, 128, 128, 138, 138, 139, 139, 141, 141, 146, 146, 150, 150, 150, 150, 156, 156, 158, 158, 158, 158, 160, 160, 162, 162, 165, 165, 170, 170, 176, 176, 187, 187, 188, 188, 190, 190, 209, 209, 231, 231, 234, 234]}, "(0, 0, ζ)": {"ζ = 0": [0, 0, 0, 11, 53, 55, 59, 59, 60, 67, 67, 70, 76, 76, 77, 80, 80, 85, 90, 90, 90, 96, 96, 96, 96, 99, 99, 99, 103, 106, 110, 110, 111, 113, 116, 117, 117, 119, 121, 121, 122, 125, 125, 128, 128, 128, 128, 131, 134, 134, 134, 134, 141, 142, 144, 144, 144, 144, 149, 149, 152, 152, 153, 153, 155, 155, 155, 156, 157, 160, 161, 161, 161, 166, 168, 168, 169, 173, 185, 185, 191, 192, 194, 196, 210, 210, 231, 232, 234, 234], "ζ = 1/4*": [27, 27, 61, 62, 66, 66, 69, 72, 75, 76, 76, 76, 81, 81, 84, 86, 86, 88, 90, 90, 94, 96, 96, 98, 100, 101, 102, 104, 104, 108, 109, 109, 109, 110, 113, 115, 115, 115, 116, 120, 120, 122, 126, 128, 128, 130, 132, 133, 135, 135, 136, 136, 136, 137, 139, 139, 140, 145, 145, 147, 147, 149, 152, 153, 154, 155, 155, 156, 159, 159, 162, 162, 162, 168, 169, 171, 171, 175, 184, 184, 192, 192, 193, 195, 210, 210, 214, 217, 219, 219], "ζ = 1/2": [48, 48, 56, 56, 77, 77, 78, 79, 83, 83, 90, 90, 96, 96, 97, 97, 98, 100, 102, 102, 104, 104, 105, 105, 105, 105, 105, 106, 108, 108, 109, 109, 110, 111, 112, 112, 115, 115, 116, 116, 118, 118, 119, 119, 120, 120, 124, 124, 126, 127, 129, 129, 133, 134, 139, 140, 140, 140, 141, 141, 148, 149, 150, 150, 159, 159, 161, 161, 162, 164, 166, 166, 170, 170, 173, 173, 175, 175, 186, 186, 188, 188, 192, 192, 194, 194, 194, 194, 210, 210]}}, "density_of_states": {"bin_width_cm-1": 20, "percent_of_modes": [0, 1, 4, 8, 14, 19, 15, 15, 10, 8, 4, 2]}, "mean_frequency_cm-1": 129, "debye_temperature_of_the_mean_frequency_K": 247, "widest_gap_cm-1": 0, "zero_point_energy_meV_per_atom": 23.9, "vibrational_free_energy_meV_per_atom": {"50 K": 23, "100 K": 18, "200 K": -5, "298 K": -41, "600 K": -192, "1000 K": -453}, "vibrational_entropy_J_per_K_mol_atoms": {"50 K": 4.7, "100 K": 14.8, "200 K": 29.5, "298 K": 38.9, "600 K": 56.1, "1000 K": 68.7}, "isochoric_heat_capacity_J_per_K_mol_atoms": {"50 K": 9.8, "100 K": 18.7, "200 K": 23.1, "298 K": 24.1, "600 K": 24.7, "1000 K": 24.9}, "isochoric_specific_heat_at_298_K_J_per_g_K": 0.133, "mean_on_site_force_constant_N_per_m": {"Ta": 196}, "rms_displacement_along_one_axis_at_298_K_Å": {"Ta": 0.066}, "rms_displacement_along_one_axis_at_0_K_Å": {"Ta": 0.029}, "rms_displacement_by_axis_at_298_K_Å": {"Ta": {"c": 0.069, "perpendicular to c": 0.064}}}, "measured": ["Measured on Ta (Im-3m): Debye temperature 231 K (calorimetric, low-temperature limit, normal state).", "Measured on Ta (phase not stated): Debye temperature 240 K (mostly from low-temperature calorimetry).", "Measured on Ta (bcc, Im-3m): Debye temperature 245 K (calorimetric, approximate).", "Measured on Ta (Im-3m): heat capacity 25.5 J/(mol K) (298 K, technically pure).", "Measured on Ta (Im-3m): heat capacity 25.3 J/(mol K), or 25.3 J/(K·mol of atoms) (293 K).", "Measured on Ta (bcc, Im-3m): heat capacity 25.3 J/(mol K) (298 K).", "Measured on Ta (Im-3m): standard entropy 9.9 cal/(mol K), or 41.4 J/(K·mol of atoms) (298 K).", "Measured on Ta (Im-3m): standard entropy 41.5 J/(mol K) (298 K)."], "ground_state": {"method": "r²SCAN", "program": "dft", "energy_above_hull_meV_per_atom": 0, "magnetic_order": "none"}, "notes_on_the_results": {"notes": ["The zone's boundary is listed only where a wave doubles the cell. The softest mode there moves the atoms mostly along c.", "The spectrum has no gap wider than 6 cm⁻¹.", "The remaining notes are on the crystal's structure and ground state.", "The crystal's structure is within 0.1 Å of space group P4_2/mnm."]}, "run_times": {"this_property": ["r²SCAN single point, 112 runs: from 41 s (30 atoms, 128 k-points) to 5.6 min (60 atoms, 4×4×4 k-mesh) on 16 vCPUs (AMD EPYC), summing to 6.3 h.", "phonopy, phonon spectrum and thermal properties from given force constants (30 atoms): 3 s on 4 vCPUs (Intel Xeon).", "phonopy, phonon density of states from given force constants (30 atoms): 2 s on 4 vCPUs (Intel Xeon).", "phonopy, phonon dispersion from given force constants (30 atoms): 2 s on 4 vCPUs (Intel Xeon).", "Together these used 101 vCPU-hours."]}}